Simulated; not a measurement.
{"formula": "Ca2RuP4", "space_group": "P2_1/c", "property": "orbital make-up of the electronic states", "method": {"name": "r²SCAN, with Löwdin's projections of the states", "program": "our DFT code", "known_error": "In our tests on 61 crystals, our DFT code and VASP agreed within 0.05 eV on a centre and 1 point on a share nine times in ten, but another choice of orbitals often changes a share by 10 to 60% of itself, and typically moves a centre by 0.1 eV, or by 0.3 for an early metal's d and 0.7 for a metal's p."}, "notes": ["Our DFT code projects the states on free atoms' orbitals, made orthogonal by Löwdin's method, and our own script averages over energy, so counts and shares are approximate.", "A shell's centre is the mean energy of the middle 80% of its filled states, over all its element's atoms, and its marks are the means around their 10% and 90% points. Its count includes its share of the bonds, so a formally empty shell has one too.", "Energies are from the valence-band top, and states are counted down to −12 eV, or −17 for P 3p. A shell may have gaps between its marks, so its centre is a mean and needn't be a level. Weight in a distant band can pull a mark far out, and the centre too.", "The shares of the highest filled and the lowest empty state are means over any states that are degenerate with them. Those within 0.3 eV can differ, since a flatter band nearby can outweigh that state.", "The rest of the states lies in shells that aren't named, such as most elements' outer s, or in no orbital, as between the atoms. Most metals' empty p shells aren't projected on, so their neighbours' counts and shares take in part of that weight.", "The empty d shell of Ca is projected on for the shares, and not for the counts.", "The d shell of Ca is wide enough to take in part of the neighbours' states, so its weight in the filled states can be too high."], "caution": "The crystal's structure or ground state is in some doubt; see the notes after the results.", "values": {"filled_shells": {"Ru 4d": {"electrons_per_atom": 7.4, "centre_eV": -2.27, "lower_mark_eV": -5.5, "upper_mark_eV": -0.7}, "P 3p": {"electrons_per_atom": 3.9, "centre_eV": -3.28, "lower_mark_eV": -7.5, "upper_mark_eV": -0.8}}, "shares_within_0.3_eV_of_the_valence_band_top_percent": {"P 3p": 50, "Ru 4d": 38, "Ca 3d": 7, "the rest": 5}, "shares_within_0.3_eV_of_the_conduction_band_bottom_percent": {"P 3p": 37, "Ca 3d": 36, "Ru 4d": 16, "the rest": 11}, "shares_of_the_highest_filled_state_percent": {"P 3p": 72, "Ru 4d": 20, "Ca 3d": 3, "the rest": 5}, "shares_of_the_lowest_empty_state_percent": {"Ca 3d": 38, "P 3p": 35, "Ru 4d": 15, "the rest": 12}}, "structure": {"cell": {"a": 7.577, "b": 5.975, "c": 5.977, "beta": 91.72}, "sites": [["Ca", "4e", 0.3266, 0.0057, 0.7306], ["Ru", "2a", 0, 0, 0], ["P", "4e", 0.0394, 0.634, 0.8693], ["P", "4e", 0.2868, 0.5049, 0.7314]], "relaxed_in": "r²SCAN", "starting_structure": "a calculated one from the Alexandria database"}, "ground_state": {"method": "r²SCAN", "program": "our DFT code", "energy_above_hull_meV_per_atom": 67, "magnetic_order": "none"}, "notes_on_the_results": {"notes": ["The remaining notes are on the crystal's structure and ground state.", "In r²SCAN, a gap as narrow as this crystal's is often half the real one, or less."]}, "run_times": {"this_property": ["Our DFT code, r²SCAN single point with density of states, 2 runs (14 atoms, 100 k-points, 800-point k-mesh for the density of states): 27 to 32 s each on 16 vCPUs (AMD EPYC).", "Of these, the runs added for the analysis of the shells (methods run: r²SCAN) used 8.5 vCPU-minutes.", "Of these, the runs added for the analysis of the band edges (methods run: r²SCAN) used 7.2 vCPU-minutes.", "A calculation may also rest on runs that weren't added for it."]}}